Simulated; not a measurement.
{"formula": "C6H2PO2F5", "space_group": "P2_1", "property": "orbital make-up of the electronic states", "method": {"name": "r²SCAN+rVV10, with Löwdin's projections of the states", "program": "our DFT code", "known_error": "In our tests on 61 crystals, our DFT code and VASP agreed within 0.05 eV on a centre and 1 point on a share nine times in ten, but another choice of orbitals often changes a share by 10 to 60% of itself, and typically moves a centre by 0.1 eV, or by 0.3 for an early metal's d and 0.7 for a metal's p."}, "notes": ["Our DFT code projects the states on free atoms' orbitals, made orthogonal by Löwdin's method, and our own script averages over energy, so counts and shares are approximate.", "A shell's centre is the mean energy of the middle 80% of its filled states, over all its element's atoms, and its marks are the means around their 10% and 90% points. Its count includes its share of the bonds, so a formally empty shell has one too.", "Energies are from the valence-band top, and states are counted down to −12 eV. A shell may have gaps between its marks, so its centre is a mean and needn't be a level. Weight in a distant band can pull a mark far out, and the centre too.", "The shares of the highest filled and the lowest empty state are means over any states that are degenerate with them. Those within 0.3 eV can differ, since a flatter band nearby can outweigh that state.", "The rest of the states lies in shells that aren't named, such as most elements' outer s, or in no orbital, as between the atoms.", "The remaining notes are on the crystal's structure and ground state.", "In a crystal of molecules, the gap in r²SCAN+rVV10 was typically 35 to 45% narrower than by G₀W₀ in our tests."], "caution": "Some of these results are doubtful; see the notes after them.", "values": {"filled_shells": {"C 2p": {"electrons_per_atom": 2.4, "centre_eV": -5.65, "lower_mark_eV": -10.4, "upper_mark_eV": -0.4}, "H 1s": {"electrons_per_atom": 0.7, "centre_eV": -5.82, "lower_mark_eV": -10.2, "upper_mark_eV": -1.5}, "P 3p": {"electrons_per_atom": 1.8, "centre_eV": -5.79, "lower_mark_eV": -9.2, "upper_mark_eV": -3.5}, "O 2p": {"electrons_per_atom": 5.0, "centre_eV": -3.32, "lower_mark_eV": -7.8, "upper_mark_eV": -1.4}, "F 2p": {"electrons_per_atom": 5.2, "centre_eV": -6.01, "lower_mark_eV": -9.3, "upper_mark_eV": -3.2}}, "shares_within_0.3_eV_of_the_valence_band_top_percent": {"C 2p": 71, "F 2p": 26, "O 2p": 2, "the rest": 2}, "shares_within_0.3_eV_of_the_conduction_band_bottom_percent": {"C 2p": 75, "F 2p": 7, "P 3p": 5, "O 2p": 3, "H 1s": 1, "the rest": 8}, "shares_of_the_highest_filled_state_percent": {"C 2p": 70, "F 2p": 27, "O 2p": 1, "the rest": 2}, "shares_of_the_lowest_empty_state_percent": {"C 2p": 77, "F 2p": 6, "P 3p": 6, "O 2p": 3, "H 1s": 1, "the rest": 7}}, "structure": {"cell": {"a": 5.934, "b": 5.814, "c": 10.704, "beta": 93.9}, "sites": [["C", "2a", 0.0971, 0, 0.3838], ["C", "2a", 0.1105, 0.1921, 0.7899], ["C", "2a", 0.1014, 0.6468, 0.2688], ["C", "2a", 0.116, 0.5479, 0.671], ["C", "2a", 0.216, 0.3946, 0.7565], ["C", "2a", 0.2062, 0.7979, 0.3543], ["H", "2a", 0.1, 0.2289, 0.0557], ["H", "2a", 0.472, 0.0007, 0.8872], ["P", "2a", 0.2457, 0.0184, 0.9137], ["O", "2a", 0.1363, 0.7888, 0.9229], ["O", "2a", 0.2561, 0.1721, 0.0327], ["F", "2a", 0.1966, 0.1471, 0.4644], ["F", "2a", 0.2199, 0.7426, 0.643], ["F", "2a", 0.214, 0.455, 0.244], ["F", "2a", 0.42, 0.4458, 0.8088], ["F", "2a", 0.4102, 0.7513, 0.4072]], "relaxed_in": "r²SCAN+rVV10", "starting_structure": "a calculated one from the Materials Cloud three-dimensional crystals database, as copied in the data set Massive Atomic Diversity"}, "ground_state": {"method": "r²SCAN+rVV10", "program": "our DFT code", "energy_above_hull_meV_per_atom": 462, "magnetic_order": "none"}, "notes_on_the_results": {"notes": ["What a shell has below the lowest energy that is counted, as in the 2s bands of N, O and F, is left out, so its count can be short. That limit may run through a band here, so the marks and centres of C 2p and H 1s may depend on it."]}, "run_times": {"this_property": ["Our DFT code, r²SCAN+rVV10 single point with density of states (32 atoms, 75 k-points, 600-point k-mesh for the density of states): 97 s on 16 vCPUs (AMD EPYC)."]}}